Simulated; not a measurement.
{"formula": "MgTa3Fe8", "space_group": "P3m1", "property": "magnetic ground state among collinear orders", "method": {"name": "r²SCAN", "program": "dft", "known_error": "On metals of V to Ni other than oxides and halides in our tests, it told rightly whether a magnet has a net moment or is an antiferromagnet in 82 of 96, made strong magnets' net moments 14% too large on average, and gave moments to 13 of 22 that have no magnetic order. Its competing phases and elements may have used any of our builds. Put on one zero, their energies agreed within 0.13 meV per atom in nine of ten, but about one magnetic run in fifty ended in another state."}, "notes": ["The moments are spins alone, and a site's is that within a sphere whose radius is about 0.4 of its atom's shortest bond.", "A label such as Ta1 counts that element's sites, in the structure's order.", "The values with spin–orbit coupling rest on a further run, with no atom moved and the spins started along c. All the others leave it out.", "The polarisation is averaged over about 0.1 eV.", "Moments that are too large can reverse the polarisation's sign, as they do in iron.", "r²SCAN puts the magnetic metals Cr, Fe and Co too low in energy beside many of their compounds, so one that has been made can seem unstable, most of all where that element is among its competing phases.", "In our tests r²SCAN made most magnetic metals' net moments too large, a few by over half. A weak moment can be several times too large, and even a large one may not be real.", "The magnetic orders were compared without spin–orbit coupling, which is strong on Ta, and can change which is lowest."], "caution": "Some of these results are doubtful; see the notes after them.", "structure": {"cell": {"a": 4.852, "c": 7.904}, "sites": [["Mg", "1a", 0, 0, 0], ["Ta", "1a", 0, 0, 0.3749], ["Ta", "1b", "1/3", "2/3", 0.499], ["Ta", "1b", "1/3", "2/3", 0.8784], ["Fe", "1c", "2/3", "1/3", 0.4385], ["Fe", "1c", "2/3", "1/3", 0.9388], ["Fe", "3d", 0.4987, 0.5013, 0.1897], ["Fe", "3d", 0.8359, 0.1641, 0.6863]], "relaxed_in": "r²SCAN", "starting_structure": "a calculated one, made by putting other elements into a structure from the Materials Project or the Crystallography Open Database and relaxing it with the learned potential PET-OMat"}, "values": {"magnetic_order": "ferrimagnetic", "kind_of_order_is_decided_in_this_method": true, "net_moment_μB_per_formula_unit": 15.35, "magnetisation_T": 1.11, "site_moments_μB": {"Mg": -0.13, "Ta1": -0.56, "Ta2": -0.43, "Ta3": -0.75, "Fe1": 2.49, "Fe2": 2.45, "Fe3": 2.33, "Fe4": 2.36}, "spin_polarisation_at_fermi_level_percent": 19, "with_spin_orbit": {"sizes_of_spin_moments_μB": {"Ta": {"from": 0.42, "to": 0.75}, "Fe": {"from": 2.33, "to": 2.47}}, "net_spin_moment_μB_per_formula_unit": 15.32}, "without_it_on_the_same_k_points": {"sizes_of_spin_moments_μB": {"Ta": {"from": 0.43, "to": 0.76}, "Fe": {"from": 2.34, "to": 2.48}}, "net_spin_moment_μB_per_formula_unit": 15.3}, "list_of_orders": [{"order": "parallel spins on Fe1, Fe2, Fe3 and Fe4 with Ta1 and Ta3 opposed", "energy_meV_per_magnetic_atom": 0}, {"order": "spins opposed in all of the Fe1–Fe4 pairs at 2.42 Å, none of the Fe1–Fe3 pairs at 2.42 Å, none of the Fe2–Fe3 pairs at 2.43 Å and none of the Fe2–Fe4 pairs at 2.45 Å", "energy_meV_per_magnetic_atom": 13.5}, {"order": "spins opposed in none of the Fe1–Fe4 pairs at 2.42 Å, none of the Fe1–Fe3 pairs at 2.42 Å, all of the Fe2–Fe3 pairs at 2.43 Å and none of the Fe2–Fe4 pairs at 2.45 Å", "energy_meV_per_magnetic_atom": 36}]}, "ground_state": {"method": "r²SCAN", "program": "dft", "energy_above_hull_meV_per_atom": 41}, "notes_on_the_results": {"notes": ["By their coarse meshes of k-points, the list's energies can be several meV off.", "This is the lowest state found from 25 collinear starts. The list's distances and energies, per Fe, are from rougher runs with fewer k-points, on the structure relaxed from parallel spins. With the two compared states relaxed and with the full k-points, the best other state whose large spins aren't parallel lies 10.3 meV per Fe higher. The list leaves out further states, from +40 up."]}}